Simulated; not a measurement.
{"formula": "InTe", "space_group": "Fm-3m", "property": "relaxed structure and ground state", "method": {"name": "LAK", "program": "VASP 6.6.1", "in_general": "The crystal is relaxed with density functional theory in VASP, a plane-wave PAW code, using LAK, a meta-GGA functional, with spin. DFT starts from a learned potential's guess (PET-MAD or PET-OMat) where that lies near the starting structure, and from the starting structure too where the guess goes far. A few collinear magnetic orders are tried wherever a moment survives, and the relaxation keeps the starting symmetry unless such an order lowers it. All this is at 0 K, for perfectly ordered crystals, without zero-point energy, spin–orbit coupling, a Hubbard U or long-range dispersion forces. VASP gives the energies, forces and stresses, and our own optimiser moves the atoms and the cell, with the stress corrected for the finite cutoff."}, "values": {"volume_Å3_per_atom": 32.63, "density_g_per_cm3": 6.17, "formation_energy_eV_per_atom": -0.357, "band_gap_eV": 0.0, "magnetic_order": "none"}, "structure": {"cell": {"a": 6.391}, "sites": [["In", "4a", 0, 0, 0], ["Te", "4b", 0.5, 0.5, 0.5]], "relaxed_in": "LAK", "starting_structure": "a measured one from the Crystallography Open Database", "before_relaxation": {"space_group": "Fm-3m", "cell": {"a": 6.16}, "sites": [["In", "4a", 0, 0, 0], ["Te", "4b", 0.5, 0.5, 0.5]]}}, "measured": ["Measured at an unlisted temperature: a = 6.160 Å (Science 147, 1569, 1965; COD 1539306). That crystal was made under high pressure. The relaxed volume is 11.7% larger."], "notes_on_the_results": {"notes": ["Relaxed InTe: space group Fm-3m, 2 atoms in the primitive cell, 32.63 Å³ per atom, 6.17 g/cm³", "Neighbours: In has 6 Te at 3.20 Å [InTe₆ octahedron]. Te has 6 In at 3.20 Å.", "Formation energy: −0.357 eV per atom, from tetragonal In (space group I4/mmm) and trigonal Te (space group P3_121).", "Magnetism: no moments survive from a start with parallel spins.", "Band gap (LAK): none, so it is a metal. The density of states at the Fermi level, averaged over about 0.1 eV, is 0.55 per eV per atom."]}, "run_times": {"this_calculation": ["VASP, LAK single point (2 atoms, 4×4×4 k-mesh, spin-polarised, light settings): 36 s on 4 vCPUs (AMD EPYC).", "The learned potential PET-OMat, finite-difference Hessian to precondition DFT's relaxation, 2 runs (2 atoms): 8 to 9 s each on 4 vCPUs (AMD EPYC).", "VASP, LAK relaxation, 2 runs (2 atoms): 2.0 min (9×9×9 k-mesh, 4 steps) and 2.7 min (12×12×12 k-mesh, 3 steps) on 4 vCPUs (AMD EPYC).", "VASP, LAK single point with band energies (2 atoms, 9×9×9 k-mesh, bands at 72 k-points): 89 s on 4 vCPUs (AMD EPYC).", "Together these used 28 vCPU-minutes."]}}